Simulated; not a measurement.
{"formula": "Ni2PtSi", "space_group": "P4/mmm", "property": "electric field gradients and quadrupole couplings", "method": {"name": "r²SCAN", "program": "our DFT code", "known_error": "These runs use's own PAW data, which differ from the ground state's."}, "notes": ["The gradients are for atoms at rest. Vzz is the tensor's principal value of largest size. A coupling is the size of eQVzz/h, for the isotope's tabulated quadrupole moment Q (Stone, IAEA, INDC(NDS)-0833, 2021).", "Spin–orbit coupling is left out, which can move the gradients at and beside Pt. In our tests it moved some heavy elements' by next to nothing, and Bi's in Bi₂Se₃ by over half.", "We haven't compared a gradient at Pt with measurement, so the known error doesn't cover it."], "caution": "Some of these results are doubtful; see the notes after them.", "structure": {"cell": {"a": 3.604, "c": 3.65}, "sites": [["Ni", "2e", 0, 0.5, 0.5], ["Pt", "1a", 0, 0, 0], ["Si", "1c", 0.5, 0.5, 0]], "relaxed_in": "r²SCAN", "starting_structure": "a calculated one from the Alexandria database"}, "values": {"sites": {"Ni": {"Vzz_1e21_V_per_m2": -4.34, "asymmetry": 0.36, "isotope": "61Ni", "quadrupole_coupling_size_MHz": 17.0, "highest_NQR_line_MHz": 8.67}, "Pt": {"Vzz_1e21_V_per_m2": -22.4, "asymmetry": 0.0, "Vzz_axis": "along c"}, "Si": {"Vzz_1e21_V_per_m2": 0.35, "asymmetry": 0.0}}}, "ground_state": {"method": "r²SCAN", "program": "our DFT code", "energy_above_hull_meV_per_atom": 64, "magnetic_order": "none"}, "notes_on_the_results": {"notes": ["By Löwdin's projections in our DFT code, Pt's d orbitals hold 8.98 electrons, and dxy + dx²−y² − (dxz + dyz)/2 − dz² is −0.08, with z along the axis of Vzz. These counts move charge from anions to cations, so they compare only between sites with like neighbours, and to about 0.03 electron. A positive imbalance makes Vzz more positive, but uneven p orbitals, which aren't counted, often outweigh it.", "The gradient at Pt is what is left of large parts that cancel.", "The gradient at Ni is less sure than the known error says. In our repeats of gradients over 0.3 × 10²¹ V/m² that passed our other checks, our DFT code's and VASP's sizes differed by over a quarter at 17 of 48 sites of Ni, against 4% of the sites of most other elements.", "At Ni and Si, a coarser mesh of k-points may change the gradient by up to a quarter, or by 0.04 × 10²¹ V/m² where it is small.", "The remaining notes are on the crystal's structure and ground state.", "Another structure of this formula, one from Alexandria in space group Fmmm, lies 14 meV per atom below the crystal."]}, "run_times": {"this_property": ["Our DFT code, r²SCAN single point with electric field gradients (4 atoms, 20,328 k-points): 60 s on 4 vCPUs (Intel Xeon).", "Our DFT code, r²SCAN single point with electric field gradients on a coarser k-mesh as a check (4 atoms, 8,192 k-points): 29 s on 4 vCPUs (Intel Xeon).", "Our DFT code, r²SCAN single point (4 atoms, 4,212 k-points): 30 s on 4 vCPUs (Intel Xeon).", "Together these used 7.9 vCPU-minutes."]}}